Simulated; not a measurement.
{"formula": "CaZn2.5Ni2.5", "space_group": "P6/mmm", "property": "random alloy", "of": {"alloy": "Ca(Zn1-xNix)5", "x": 0.5}, "method": {"name": "r²SCAN on a special quasirandom cell of 60 atoms, at 0 K and without the entropy of mixing", "program": "The DFT code, and icet 4.0 for the arrangement", "known_error": "We have no test on such alloys, and in our tests on eight alloys of two metals, the mixing energy missed the measured or fitted one by 17 meV per atom on average, and by 48 in Cu–Au."}, "notes": ["The distances are means over each shared site's 6 or 8 nearest atoms.", "Zn is spread evenly over 2 kinds of site, though real atoms may prefer one.", "The formation energy is relative to fcc Ca, hcp Zn and ferromagnetic fcc Ni."], "structure": {"cell": {"a": 5.067, "c": 4.026}, "sites": [["Ca", "1a", 0, 0, 0], [{"Zn": 0.5, "Ni": 0.5}, "2c", "1/3", "2/3", 0], [{"Zn": 0.5, "Ni": 0.5}, "3g", 0.5, 0, 0.5]], "relaxed_in": "r²SCAN", "starting_structure": "one between the relaxed CaZn5 and CaNi5, both begun in the structure of CaZn5, which is a calculated one from the Materials Project"}, "values": {"mixing_energy_meV_per_atom": -71.4, "interaction_parameter_eV_per_shared_site": -0.343, "formation_energy_eV_per_atom": -0.243, "net_spin_moment_μB_per_atom": 0.0, "density_g_per_cm3": 6.5, "volume_Å3_per_atom": 14.92, "volume_above_vegards_law_percent": -1.4, "mean_nearest_neighbour_distances_Å": {"Zn–Zn": 2.58, "Zn–Ni": 2.49, "Ni–Ni": 2.46}}, "ground_state": {"method": "r²SCAN", "program": "dft", "energy_above_hull_meV_per_atom": 38}, "notes_on_the_results": {"notes": ["Among measured and predicted phases the hull is of CaNi2Zn3 (P6/mmm) and CaNi3Zn2 (P6/mmm), and lies 109 meV per atom below the end members in this structure, from which the mixing energy is taken.", "The mixing energy takes the end members on the cell's own k-points, and would be −71.2 meV per atom with them on their usual meshes. In our tests on small cells of metals, the k-points left errors of up to 4 meV per atom in the mixing energy.", "The cell's spins were started in the ferromagnetic order that was found for CaNi5. No other start was tried, so a lower state may exist, and a real alloy's spins may be disordered. The mixing energy is taken from each end member's own lowest state, which for CaZn5 has no moments.", "The cell ended with next to no moment.", "The structure is the supercell's average, in CaZn5's symmetry, and the atoms lie up to 0.22 Å from its sites. A learned potential took the relaxation's first steps, and DFT finished it.", "Another structure of this formula, one from Alexandria in space group Pmmm, lies 19 meV per atom below the crystal. That structure has a formation energy of −0.262 eV per atom and 14.9 Å³ per atom, and is listed with 12 atoms in its primitive cell. On its own mesh of k-points, that structure's gap is zero in r²SCAN."]}, "run_times": {"this_property": ["r²SCAN single point, 5 runs (6 atoms): from 7 s (441 k-points, light settings) to 11 s (441 k-points, spin-polarised, light settings) on 4 vCPUs (AMD EPYC), summing to 44 s.", "r²SCAN relaxation (6 atoms, 441 k-points, 4 steps): 9 s on 4 vCPUs (AMD EPYC).", "r²SCAN single point with band energies (6 atoms, 640 k-points, bands at 192 k-points): 19 s on 4 vCPUs (AMD EPYC).", "The learned potential PET-OMat, first guess at the structure, which DFT may not use (6 atoms): 7 s on 4 vCPUs (Intel Xeon).", "r²SCAN single point, 20 runs: from 6 s (6 atoms, 441 k-points, light settings) to 28 s (12 atoms, 245 k-points, spin-polarised, light settings) on 4 vCPUs (AMD EPYC), summing to 4.4 min.", "r²SCAN single point, 7 runs: from 14 s (12 atoms, 288 k-points, spin-polarised, light settings) to 5.2 min (60 atoms, 120 k-points) on 16 vCPUs (AMD EPYC), summing to 7.6 min.", "r²SCAN relaxation, 5 runs (spin-polarised): from 8 s (6 atoms, 640 k-points, 4 steps) to 7.5 min (60 atoms, 48 k-points, 4 steps) on 16 vCPUs (AMD EPYC), summing to 15 min.", "r²SCAN relaxation, 2 runs (6 atoms, spin-polarised): 9 s (252 k-points, 2 steps) and 14 s (175 k-points, 6 steps) on 4 vCPUs (AMD EPYC).", "r²SCAN single point with band energies (6 atoms, 1,300 k-points, bands at 234 k-points, spin-polarised): 9 s on 16 vCPUs (AMD EPYC).", "The learned potential PET-OMat, relaxations of the shaken end members, with the choice of their supercell (60 atoms): 28 s on 4 vCPUs (AMD EPYC).", "icet and the learned potential PET-OMat, search for a special quasirandom structure, and its relaxation to start DFT from (60 atoms): 44 s on 4 vCPUs (AMD EPYC).", "Together these used 6.6 vCPU-hours.", "Its runs, timed or not, include those on its pure end members."]}}